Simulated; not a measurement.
{"formula": "Ba2Cu4InGe3", "space_group": "P-4m2", "property": "orbital make-up of the electronic states", "method": {"name": "r²SCAN, with Löwdin's projections of the states", "program": "our DFT code", "known_error": "In our tests on 61 crystals, our DFT code and VASP agreed within 0.05 eV on a centre and 1 point on a share nine times in ten, but another choice of orbitals often changes a share by 10 to 60% of itself, and typically moves a centre by 0.1 eV, or by 0.3 for an early metal's d and 0.7 for a metal's p."}, "notes": ["Our DFT code projects the states on free atoms' orbitals, made orthogonal by Löwdin's method, and our own script averages over energy, so counts and shares are approximate.", "A shell's centre is the mean energy of the middle 80% of its filled states, over all its element's atoms, and its marks are the means around their 10% and 90% points. Its count includes its share of the bonds, so a formally empty shell has one too.", "Energies are from the Fermi level, and states are counted down to −12 eV, or −17 for Ba 5p, In 5s, In 5p, Ge 4s and Ge 4p. A shell may have gaps between its marks, so its centre is a mean and needn't be a level. Weight in a distant band can pull a mark far out, and the centre too.", "Densities of states are of both spins, and are converged to about 5%, except beside narrow peaks and in dips. Those at the Fermi level are averaged over about 0.1 eV, so beside a steep edge they take in its tail.", "The rest of the states lies in shells that aren't named, such as most elements' outer s, or in no orbital, as between the atoms. Most metals' empty p shells aren't projected on, so their neighbours' counts and shares take in part of that weight.", "The empty d shell of Ba is projected on for the shares, and not for the counts.", "The d shell of Ba is wide enough to take in part of the neighbours' states, so its weight at the Fermi level can be too high.", "These states are calculated without spin–orbit coupling, which would split Ba 5p and In 5p."], "values": {"filled_shells": {"Ba 5p": {"electrons_per_atom": 6.0, "centre_eV": -13.11, "lower_mark_eV": -13.3, "upper_mark_eV": -11.6}, "Cu 3d": {"electrons_per_atom": 9.7, "centre_eV": -3.03, "lower_mark_eV": -3.7, "upper_mark_eV": -2.2}, "In 5s": {"electrons_per_atom": 1.4, "centre_eV": -5.36, "lower_mark_eV": -8.5, "upper_mark_eV": -1.5}, "In 5p": {"electrons_per_atom": 2.4, "centre_eV": -2.9, "lower_mark_eV": -9.4, "upper_mark_eV": -0.3}, "Ge 4s": {"electrons_per_atom": 1.6, "centre_eV": -8.22, "lower_mark_eV": -9.7, "upper_mark_eV": -3.1}, "Ge 4p": {"electrons_per_atom": 3.5, "centre_eV": -2.39, "lower_mark_eV": -5.3, "upper_mark_eV": -0.4}}, "states_at_the_fermi_level_per_eV_per_atom": 0.48, "mean_states_per_eV_per_atom_in_ranges_from_the_fermi_level": {"−1.5 to 0 eV": 0.53, "−0.3 to 0 eV": 0.55, "0 to 0.3 eV": 0.44, "0 to 1.5 eV": 0.33}, "shares_at_the_fermi_level_percent": {"Ge 4p": 40, "Ba 5d": 22, "Cu 3d": 13, "In 5p": 12, "Ge 4s": 3, "In 5s": 2, "the rest": 9}, "states_at_the_fermi_level_per_eV_per_atom_of_its_element": {"Ba 5d": 0.53, "Cu 3d": 0.16, "In 5s": 0.078, "In 5p": 0.58, "Ge 4s": 0.042, "Ge 4p": 0.63}}, "structure": {"cell": {"a": 4.421, "c": 10.613}, "sites": [["Ba", "2g", 0, 0.5, 0.2382], ["Cu", "1a", 0, 0, 0], ["Cu", "1b", 0.5, 0.5, 0], ["Cu", "2g", 0, 0.5, 0.6385], ["In", "1c", 0.5, 0.5, 0.5], ["Ge", "1d", 0, 0, 0.5], ["Ge", "2g", 0, 0.5, 0.8843]], "relaxed_in": "r²SCAN", "starting_structure": "a calculated one from the Alexandria database"}, "ground_state": {"method": "r²SCAN", "program": "our DFT code", "energy_above_hull_meV_per_atom": 96, "magnetic_order": "none"}, "notes_on_the_results": {"notes": ["Within 1.5 eV of the Fermi level the density of states, per eV and atom and averaged over about 0.1 eV, is highest (0.62) at −0.30 eV. Within 1.5 eV of the Fermi level it is lowest (0.072) at the upper end of that range."]}, "run_times": {"this_property": ["Our DFT code, r²SCAN single point with density of states, 2 runs (10 atoms, 256 k-points, 1,575-point k-mesh for the density of states): 39 to 41 s each on 16 vCPUs (AMD EPYC).", "Of these, the runs added for the analysis of the shells (methods run: r²SCAN) used 10 vCPU-minutes.", "Of these, the runs added for the analysis of the Fermi level (methods run: r²SCAN) used 11 vCPU-minutes.", "A calculation may also rest on runs that weren't added for it."]}}